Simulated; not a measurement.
{"formula": "RbLiRuO4", "space_group": "P6_3", "property": "effective masses", "method": {"name": "r²SCAN without spin–orbit coupling or phonons, as the bare bands' conductivity masses, averaged over each edge's carriers at 300 K", "program": "The DFT code and BoltzTraP2 26.3.1"}, "notes": ["A carrier's mass is the harmonic mean over directions.", "The distance to the next band is the least at one k-point, among the states within 0.1 eV of the edge.", "The moments are held in their order, which a real crystal may have lost at 300 K. Another order, even of nearly the same energy, can halve or double a heavy mass.", "Values are capped at 50 mₑ. A heavier mass is only rough, and the interpolation's noise can make it far too light.", "The remaining notes are on the crystal's structure and ground state.", "r²SCAN can choose the wrong magnetic order, or give one to a crystal that really has none."], "caution": "Some of these results are doubtful; see the notes after them.", "structure": {"cell": {"a": 5.476, "c": 9.474}, "sites": [["Rb", "2a", 0, 0, 0], ["Li", "2b", "1/3", "2/3", 0.1809], ["Ru", "2b", "1/3", "2/3", 0.7915], ["O", "2b", "1/3", "2/3", 0.9787], ["O", "6c", 0.0211, 0.363, 0.7358]], "relaxed_in": "r²SCAN", "starting_structure": "a calculated one from the Open Quantum Materials Database"}, "values": {"electron_mass_mₑ": 15, "electron_masses_by_direction_mₑ": {"in the ab plane": 13, "along c": 22}, "electron_density_of_states_mass_mₑ": 15, "effective_density_of_conduction_states_at_300_K_per_cm3": 1.4e+21, "conduction_bottom_at": "L", "distance_to_the_next_conduction_band_of_its_spin_eV": 0.03, "hole_mass_mₑ": 24, "hole_masses_by_direction_mₑ": {"in the ab plane": 18, "along c": "over 50"}, "hole_density_of_states_mass_mₑ": 20, "effective_density_of_valence_states_at_300_K_per_cm3": 2.3e+21, "valence_top_at": "L", "distance_to_the_next_valence_band_of_its_spin_eV": 0.0}, "ground_state": {"method": "r²SCAN", "program": "dft", "energy_above_hull_meV_per_atom": 54, "magnetic_order": "antiferromagnetic"}, "notes_on_the_results": {"notes": ["Holes, whose edge lies at L: 17.7 mₑ in the ab plane and 70 along c, with a harmonic mean of 23.6. Their density-of-states mass, with all bands and valleys, is 20.3 mₑ. At the edge's own wavevector, the next band of its spin lies 0.16 eV lower. Among the states within 0.1 eV of the edge, that vertical distance falls to zero.", "The gap of these bands, 1.35 eV, is well under HSE06's, 2.67, so their edges may be other states than the real ones, or have other shapes.", "The remaining notes are on the crystal's structure and ground state.", "Without a U, the gap in r²SCAN of a compound with moments on an open d shell can be several times too narrow.", "The ground state leaves out spin–orbit coupling, which is strong on Ru, and can change or remove the moments, and with them the order and any gap."], "on_the_method": {"known_error": "We have no test on magnets or on bands as narrow as its electrons' and holes', whose masses depend strongly on the functional, and whose real carriers often hop as small polarons."}}, "run_times": {"this_property": ["r²SCAN single point with band energies, 4 runs (14 atoms, 196 k-points, spin-polarised): from 19 s (bands at 36 k-points) to 69 s (bands at 320 k-points) on 16 vCPUs (Intel Xeon), summing to 2.9 min.", "BoltzTraP2, band interpolation and Boltzmann transport (14 atoms, 8 bands, 56 irreducible k-points): 6 s on 4 vCPUs (Intel Xeon).", "Together these used 47 vCPU-minutes."]}}